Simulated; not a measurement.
{"formula": "HfCo2Zn", "space_group": "P4/mmm", "property": "Bader charges", "method": {"name": "r²SCAN, with Bader's analysis of the density", "program": "our DFT code", "known_error": "In our tests on over 100 crystals, our DFT code's and VASP's mean charges of an element differed by 0.01 e in the median, and by about 0.3 e at most, in perchlorates, where our DFT code's match a calculation with all the electrons."}, "notes": ["A Bader charge is not an oxidation state: in a salt it's usually smaller, and in an alloy it also counts how the atoms share the space.", "Our own script averages the atoms' charges, and gives any maximum of the density on a bond between two like atoms of a non-metal or metalloid to those atoms.", "Electrons between the atoms, as in an electride, count as an atom's unless the density has a maximum there.", "The values leave out spin–orbit coupling.", "The remaining notes are on the crystal's structure and ground state.", "r²SCAN puts the magnetic metals Cr, Fe and Co too low in energy beside many of their compounds, so one that has been made can seem unstable, most of all where that element is among its competing phases.", "r²SCAN can give a metal moments that are too large, or that the real one lacks, and can choose the wrong order."], "caution": "The crystal's structure or ground state is in some doubt; see the notes after the results.", "values": {"mean_charges_e": {"Hf": 1.41, "Co": -0.65, "Zn": -0.11}, "mean_basin_volumes_Å3": {"Hf": 12.7, "Co": 14.0, "Zn": 13.0}}, "structure": {"cell": {"a": 4.088, "c": 3.216}, "sites": [["Hf", "1a", 0, 0, 0], ["Co", "2e", 0, 0.5, 0.5], ["Zn", "1c", 0.5, 0.5, 0]], "relaxed_in": "r²SCAN", "starting_structure": "a calculated one from the Open Quantum Materials Database"}, "ground_state": {"method": "r²SCAN", "program": "our DFT code", "energy_above_hull_meV_per_atom": 73, "magnetic_order": "antiferromagnetic"}, "notes_on_the_results": {"notes": ["The remaining notes are on the crystal's structure and ground state.", "Another structure of this formula, one from the Materials Project in space group Fm-3m, lies 43 meV per atom below the crystal."]}, "run_times": {"this_property": ["Our DFT code, r²SCAN single point with Bader charges (8 atoms, 1,960 k-points, spin-polarised): 41 s on 16 vCPUs (AMD EPYC)."]}}